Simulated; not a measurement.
{"formula": "Rb3AsBr6", "space_group": "P2_1/c", "property": "band gap", "method": {"name": "HSE06, without phonons or spin–orbit coupling, but for the values that name the coupling", "program": "dft", "known_error": "In our tests on 150 semiconductors to which it gave 1 to 4 eV, HSE06 missed the measured gap by 0.3 eV on average, and was up to about 1 eV too narrow in ionic ones."}, "notes": ["In our tests on 16 gaps under 4 eV, HSE06 with the coupling was 0.2 eV narrower than measured on average, and it can be 1 eV narrower in an ionic crystal.", "Coordinates of k are in the reciprocal axes of the conventional cell."], "caution": "The crystal's structure or ground state is in some doubt; see the notes after the results.", "values": {"band_gap_eV": 3.87, "gap_type": "indirect", "valence_top_at": "zone-boundary point k = (0, 0.5, 0.5)", "conduction_bottom_at": "zone-boundary point k = (0.5, 0, −1)", "least_direct_gap_eV": 3.93, "least_direct_gap_at": "zone-boundary point k = (0.5, 0, −1)", "band_gap_with_spin_orbit_eV": 3.77}, "structure": {"cell": {"a": 7.607, "b": 8.425, "c": 13.651, "beta": 124.4}, "sites": [["Rb", "2a", 0, 0, 0], ["Rb", "4e", 0.2916, 0.0902, 0.7544], ["As", "2d", 0.5, 0, 0.5], ["Br", "4e", 0.165, 0.0336, 0.2784], ["Br", "4e", 0.2572, 0.6589, 0.0499], ["Br", "4e", 0.4083, 0.2245, 0.0584]], "relaxed_in": "r²SCAN+rVV10", "starting_structure": "a calculated one from the Alexandria database"}, "ground_state": {"method": "r²SCAN+rVV10", "program": "dft", "energy_above_hull_meV_per_atom": 43, "band_gap_eV": 3.32, "magnetic_order": "none"}, "notes_on_the_results": {"notes": ["The gap with spin–orbit coupling is HSE06's, less the 0.10 eV that the coupling takes from the gap in r²SCAN on this structure.", "The remaining notes are on the crystal's structure and ground state.", "Learned potentials relaxed some other structures of this formula and put them higher, and DFT didn't calculate them, so one may still be lower."]}, "run_times": {"this_property": ["HSE06 single point with band energies (20 atoms, 8 k-points, bands at 5 k-points): 20 s on 32 vCPUs (Intel Xeon).", "r²SCAN single point (20 atoms, 18 k-points): 16 s on 4 vCPUs (Intel Xeon).", "r²SCAN single point (20 atoms, 60 k-points): 14 s on 16 vCPUs (Intel Xeon).", "r²SCAN single point with band energies, 2 runs (20 atoms, 18 k-points): 14 s (bands at 31 k-points) and 17 s (bands at 57 k-points) on 16 vCPUs (Intel Xeon).", "r²SCAN+SOC single point with band energies (20 atoms, 18 k-points, with a search for the band edges over many further k-points): 28 s on 16 vCPUs (Intel Xeon).", "Together these used 31 vCPU-minutes.", "Of these, the runs added for a study of the band edges with spin–orbit coupling (methods run: r²SCAN, r²SCAN+SOC) used 21 vCPU-minutes.", "A calculation may also rest on runs that weren't added for it."]}}